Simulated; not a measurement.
{"formula": "BaCu2Si2O7", "space_group": "Pnma", "property": "altermagnetism and spin splitting", "method": {"name": "r²SCAN+U (U = 3 eV on Cu)", "program": "dft", "known_error": "Its classing of a given order agreed with a second analysis for all 137 antiferromagnets in our tests, so it is as sure as the calculated order and structure."}, "notes": ["In the calculated order, spins are opposed in half of the Cu–Cu pairs at 3.48 Å and in all at 4.21 Å. The real crystal's pattern can be another.", "The remaining notes are on the crystal's structure and ground state.", "In our tests on ten oxides and oxychlorides of divalent Cu, the gap in r²SCAN with a U missed measured ones by 0.4 eV on average, and was from 1.0 too narrow to 0.4 too wide.", "r²SCAN+U can choose the wrong magnetic order, or give one to a crystal that really has none."], "caution": "Some of these results are doubtful; see the notes after them.", "values": {"is_altermagnet": false, "largest_spin_moment_within_a_sphere_μB": 0.7, "best_other_order_less_best_altermagnet_meV_per_magnetic_atom": -0.3}, "measured": ["Measured: ordered moment 0.15 μB (orthorhombic, single crystal, for Cu, 1.5 K, neutron diffraction).", "Measured: ordered moment 0.16 μB (for Cu, neutron diffraction).", "Measured: ordered moment 0.15 μB (for Cu, at 1.5 K, by neutron diffraction, on a single crystal)."], "structure": {"cell": {"a": 6.864, "b": 13.175, "c": 6.922}, "sites": [["Ba", "4c", 0.012, 0.25, 0.0421], ["Cu", "8d", 0.223, 0.5039, 0.7914], ["Si", "8d", 0.001, 0.6341, 0.4748], ["O", "4c", 0.4046, 0.25, 0.9865], ["O", "8d", 0.0655, 0.1143, 0.7456], ["O", "8d", 0.1715, 0.1336, 0.3652], ["O", "8d", 0.1817, 0.5585, 0.5321]], "relaxed_in": "r²SCAN+U (U = 3 eV on Cu)", "starting_structure": "a measured one from the Crystallography Open Database"}, "ground_state": {"method": "r²SCAN+U", "program": "dft", "energy_above_hull_meV_per_atom": 0, "magnetic_order": "antiferromagnetic"}, "notes_on_the_results": {"notes": ["It isn't an altermagnet, since an inversion takes one spin's atoms to the other's, which makes the two spins' bands the same at every k-point. Of the orders that were searched, the best altermagnet lies within 0.5 meV per Cu of it, which is too close to rank. That compares the best order of each sort on the structure and k-points of the search's rougher runs, and so leaves out what each gains by relaxing."]}}